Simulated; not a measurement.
{"formula": "Na7Al3O8", "space_group": "P-1", "property": "band gap", "method": {"name": "HSE06, without phonons or spin–orbit coupling, but for the values that name the coupling", "program": "dft"}, "notes": ["Coordinates of k are in the reciprocal axes of the conventional cell."], "structure": {"cell": {"a": 5.837, "b": 7.928, "c": 11.265, "alpha": 69.42, "beta": 89.61, "gamma": 70.98}, "sites": [["Na", "2i", 0.0268, 0.209, 0.2285], ["Na", "2i", 0.0507, 0.1925, 0.7387], ["Na", "2i", 0.1264, 0.5879, 0.0564], ["Na", "2i", 0.16, 0.5978, 0.5498], ["Na", "2i", 0.2243, 0.0187, 0.0507], ["Na", "2i", 0.2436, 0.9898, 0.5561], ["Na", "2i", 0.3504, 0.4002, 0.8318], ["Al", "2i", 0.3337, 0.404, 0.3418], ["Al", "2i", 0.4324, 0.8004, 0.3633], ["Al", "2i", 0.4576, 0.8247, 0.8551], ["O", "2i", 0.0345, 0.4901, 0.2694], ["O", "2i", 0.14, 0.9072, 0.3947], ["O", "2i", 0.1774, 0.8671, 0.9179], ["O", "2i", 0.279, 0.3011, 0.0353], ["O", "2i", 0.3433, 0.2652, 0.5063], ["O", "2i", 0.4321, 0.5939, 0.3374], ["O", "2i", 0.4496, 0.7181, 0.7389], ["O", "2i", 0.477, 0.0596, 0.7749]], "relaxed_in": "r²SCAN", "starting_structure": "a measured one from the Crystallography Open Database"}, "values": {"band_gap_eV": 4.51, "gap_type": "indirect, but nearly direct", "valence_top_at": "zone-boundary point k = (0, 0.5, 0)", "conduction_bottom_at": "Γ", "least_direct_gap_eV": 4.54, "least_direct_gap_at": "Γ", "band_gap_with_spin_orbit_eV": 4.51}, "ground_state": {"method": "r²SCAN", "program": "dft", "energy_above_hull_meV_per_atom": 0, "band_gap_eV": 3.54, "magnetic_order": "none"}, "notes_on_the_results": {"notes": ["Spin–orbit coupling doesn't change the gap in r²SCAN on this structure, and so is taken not to change HSE06's."], "on_the_method": {"known_error": "In our tests on crystals other than halides to which it gave 4 to 6 eV, HSE06 missed 14 measured band gaps by 0.4 eV on average, nearly always too narrow, and 28 edges of absorption by as much, either way."}}, "run_times": {"this_property": ["HSE06 single point with band energies (36 atoms, 18 k-points, bands at 8 k-points): 54 s on 16 vCPUs (AMD EPYC).", "r²SCAN+SOC single point with band energies (36 atoms, 24 k-points, with a search for the band edges over many further k-points): 46 s on 16 vCPUs (AMD EPYC).", "Together these used 27 vCPU-minutes.", "Of these, the runs added for a study of the band edges with spin–orbit coupling (methods run: r²SCAN+SOC) used 12 vCPU-minutes.", "A calculation may also rest on runs that weren't added for it."]}}